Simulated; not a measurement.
{"formula": "Sr4Se3S", "space_group": "R-3m", "property": "infrared spectrum", "method": {"name": "r²SCAN+rVV10, from the harmonic vibrations at Γ and the Born charges, with the response to a field in r²SCAN", "program": "dft", "known_error": "In our tests of r²SCAN on 200 measured infrared and Raman lines of 41 crystals, half of the frequencies were within 1.6% and nine in ten within 7%, soft ones worst, but no intensity was compared with a measurement."}, "notes": ["By symmetry, the optical modes are 3A1g + 3Eg, seen in Raman spectra alone; and 4A2u + 4Eu, seen in infrared spectra alone.", "Only a few kinds of bond are examined in naming a mode's motion, so it may also stretch others.", "The lines are at their harmonic, transverse frequencies. Stability away from Γ wasn't calculated. Intensities are areas, averaged over directions and for a mole of the formula as it's written. A relative one has the largest as 100, and is null where symmetry forbids the line. Brackets give the direction of the field that is absorbed. Only the main shares of the kinetic energy are given.", "The remaining notes are on the crystal's structure and ground state.", "The gap in r²SCAN+rVV10 is typically 20 to 30% too narrow, by our tests."], "caution": "Some of these results are doubtful; see the notes after them.", "values": {"infrared_active_lines": 8, "strongest_line_cm-1": 142, "its_intensity_km_per_mol": 675, "total_intensity_km_per_mol": 1880, "highest_polar_longitudinal_frequency_cm-1": 263, "lines": [{"frequency_cm-1": 65, "symmetry": "Eg", "relative_intensity": null, "raman_active": true, "kinetic_energy": "Sr 58%, Se 42%"}, {"frequency_cm-1": 69, "symmetry": "Eu (⊥ c)", "relative_intensity": 0, "raman_active": false, "kinetic_energy": "Sr 70%, Se 23%"}, {"frequency_cm-1": 93, "symmetry": "A1g", "relative_intensity": null, "raman_active": true, "kinetic_energy": "Se 53%, Sr 47%"}, {"frequency_cm-1": 100, "symmetry": "A2u (∥ c)", "relative_intensity": 0, "raman_active": false, "kinetic_energy": "Sr 58%, Se 33%"}, {"frequency_cm-1": 105, "symmetry": "Eg", "relative_intensity": null, "raman_active": true, "kinetic_energy": "Sr 100%"}, {"frequency_cm-1": 125, "symmetry": "Eu (⊥ c)", "relative_intensity": 5, "raman_active": false, "kinetic_energy": "Se 84%", "motion": "stretches Sr–Se"}, {"frequency_cm-1": 137, "symmetry": "Eg", "relative_intensity": null, "raman_active": true, "kinetic_energy": "Se 58%, Sr 42%", "motion": "stretches Sr–Se"}, {"frequency_cm-1": 142, "symmetry": "Eu (⊥ c)", "relative_intensity": 100, "raman_active": false, "kinetic_energy": "Se 55%, Sr 45%", "motion": "stretches Sr–Se"}, {"frequency_cm-1": 146, "symmetry": "A2u (∥ c)", "relative_intensity": 68, "raman_active": false, "kinetic_energy": "Se 59%, Sr 39%", "motion": "stretches Sr–Se"}, {"frequency_cm-1": 170, "symmetry": "A2u (∥ c)", "relative_intensity": 11, "raman_active": false, "kinetic_energy": "Se 63%, Sr 23%", "motion": "stretches Sr–Se"}, {"frequency_cm-1": 173, "symmetry": "A1g", "relative_intensity": null, "raman_active": true, "kinetic_energy": "Sr 100%"}, {"frequency_cm-1": 182, "symmetry": "Eu (⊥ c)", "relative_intensity": 80, "raman_active": false, "kinetic_energy": "S 84%, Sr 16%", "motion": "stretches Sr–S"}, {"frequency_cm-1": 201, "symmetry": "A1g", "relative_intensity": null, "raman_active": true, "kinetic_energy": "Sr 53%, Se 47%", "motion": "stretches Sr–Se"}, {"frequency_cm-1": 245, "symmetry": "A2u (∥ c)", "relative_intensity": 14, "raman_active": false, "kinetic_energy": "S 71%, Sr 23%", "motion": "stretches Sr–S"}]}, "structure": {"cell": {"a": 4.373, "c": 42.869}, "sites": [["Sr", "6c", 0, 0, 0.127], ["Sr", "6c", 0, 0, 0.3757], ["Se", "3a", 0, 0, 0], ["Se", "6c", 0, 0, 0.2486], ["S", "3b", 0, 0, 0.5]], "relaxed_in": "r²SCAN+rVV10", "starting_structure": "a calculated one from the Materials Project"}, "ground_state": {"method": "r²SCAN+rVV10", "program": "dft", "energy_above_hull_meV_per_atom": 4, "magnetic_order": "none"}, "notes_on_the_results": {"notes": ["The second strongest line, at 182 cm⁻¹, is 80% as strong as the strongest, so a small error could make them change places.", "The Born charges, as means over directions and each element's atoms, are 2.35 for Sr, −2.32 for Se and −2.45 for S."]}, "run_times": {"this_property": ["r²SCAN+rVV10 finite-difference Γ-point phonons with their ground state (8 atoms, 49 k-points): 14 s on 16 vCPUs (AMD EPYC).", "r²SCAN DFPT permittivity and Born charges with their ground state (8 atoms, 49 k-points, further k-points of its own for the field's response): 29 s on 4 vCPUs (Intel Xeon 6975P-C).", "Together these used 5.7 vCPU-minutes."]}}